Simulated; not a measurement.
{"formula": "CaPt2Zn", "space_group": "R-3m", "property": "orbital make-up of the electronic states", "method": {"name": "r²SCAN, with Löwdin's projections of the states", "program": "our DFT code", "known_error": "In our tests on 61 crystals, our DFT code and VASP agreed within 0.05 eV on a centre and 1 point on a share nine times in ten, but another choice of orbitals often changes a share by 10 to 60% of itself, and typically moves a centre by 0.1 eV, or by 0.3 for an early metal's d and 0.7 for a metal's p."}, "notes": ["Our DFT code projects the states on free atoms' orbitals, made orthogonal by Löwdin's method, and our own script averages over energy, so counts and shares are approximate.", "A shell's centre is the mean energy of the middle 80% of its filled states, over all its element's atoms, and its marks are the means around their 10% and 90% points. Its count includes its share of the bonds, so a formally empty shell has one too.", "In our tests against measurement (in arXiv:1505.05245 and arXiv:2007.11150), r²SCAN put the d states of Zn and Cd 1.6 to 3.2 eV too high.", "Energies are from the Fermi level, and states are counted down to −12 eV, or −17 for Zn 3d. A shell may have gaps between its marks, so its centre is a mean and needn't be a level. Weight in a distant band can pull a mark far out, and the centre too.", "Densities of states are of both spins, and are converged to about 5%, except beside narrow peaks and in dips. Those at the Fermi level are averaged over about 0.1 eV, so beside a steep edge they take in its tail.", "The empty d shell of Ca is projected on for the shares, and not for the counts.", "The d shell of Ca is wide enough to take in part of the neighbours' states, so its weight at the Fermi level can be too high.", "These states are calculated without spin–orbit coupling, which would split Pt 5d."], "caution": "Some of these results are doubtful; see the notes after them.", "values": {"filled_shells": {"Pt 5d": {"electrons_per_atom": 9.3, "centre_eV": -3.21, "lower_mark_eV": -5.3, "upper_mark_eV": -1.5}, "Zn 3d": {"electrons_per_atom": 10.0, "centre_eV": -7.37, "lower_mark_eV": -7.6, "upper_mark_eV": -6.4}}, "states_at_the_fermi_level_per_eV_per_atom": 0.33, "mean_states_per_eV_per_atom_in_ranges_from_the_fermi_level": {"−1.5 to 0 eV": 0.44, "−0.3 to 0 eV": 0.37, "0 to 0.3 eV": 0.3, "0 to 1.5 eV": 0.35}, "shares_at_the_fermi_level_percent": {"Pt 5d": 32, "Ca 3d": 19, "Zn 3d": 1, "the rest": 48}, "states_at_the_fermi_level_per_eV_per_atom_of_its_element": {"Ca 3d": 0.25, "Pt 5d": 0.21, "Zn 3d": 0.011}}, "structure": {"cell": {"a": 5.546, "c": 24.24}, "sites": [["Ca", "3a", 0, 0, 0], ["Ca", "6c", 0, 0, 0.1392], ["Pt", "18h", 0.1649, 0.8351, 0.2507], ["Zn", "3b", 0, 0, 0.5], ["Zn", "6c", 0, 0, 0.3338]], "relaxed_in": "r²SCAN", "starting_structure": "a guess, made by putting other elements into another crystal's structure, and relaxing or resizing it with learned potentials"}, "ground_state": {"method": "r²SCAN", "program": "our DFT code", "energy_above_hull_meV_per_atom": 0, "magnetic_order": "none"}, "notes_on_the_results": {"notes": ["Within 1.5 eV of the Fermi level the density of states, per eV and atom and averaged over about 0.1 eV, is highest (1.17) at the lower end of that range. Within 1.5 eV of the Fermi level it is lowest (0.28) at −1.05 eV.", "The rest of the states lies in shells that aren't named, such as most elements' outer s, or in no orbital, as between the atoms. At the Fermi level it is so large that the named shells are a poor description. Most metals' empty p shells aren't projected on, so their neighbours' counts and shares take in part of that weight."]}, "run_times": {"this_property": ["Our DFT code, r²SCAN single point with density of states, 2 runs (12 atoms, 8×8×8 k-mesh, 14×14×14 k-mesh for the density of states): 35 to 37 s each on 16 vCPUs (AMD EPYC).", "Of these, the runs added for the analysis of the shells (methods run: r²SCAN) used 9.9 vCPU-minutes.", "Of these, the runs added for the analysis of the Fermi level (methods run: r²SCAN) used 9.3 vCPU-minutes.", "A calculation may also rest on runs that weren't added for it."]}}